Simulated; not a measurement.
{"formula": "Fe2VGa", "space_group": "Fm-3m", "property": "optical response and colour of a metal", "method": {"name": "r²SCAN", "program": "dft", "known_error": "In our tests on 21 metals, its reflectance near 633 nm missed the measured one by 4 percentage points in the median, but by 19 to 28 in copper, TiN and AuAl₂, and in an earlier test by 38 in VN."}, "notes": ["The spectrum is that of independent particles, without local fields or spin–orbit coupling. The free electrons' damping isn't calculated, but taken as 0.1 eV. The transitions between bands are smeared by 0.1 eV, and their lifetimes, which would smooth peaks and dips, are left out.", "A reflectance is a flat surface's at normal incidence, and the colour is that of its mirror reflection in daylight. They and ε are means over polarisations. The film is free-standing and has that mean ε, and the sunlight is AM1.5G. The sphere is far smaller than the wavelength, and a value for a range is a mean over photon energy. The dip is the lowest clear local minimum from 390 to 750 nm, and its place is only rough.", "These are the figures of the magnetic order that is given, and can change much with that order. The plasma energy and colour can be far off if the moments are false. Its magnetic order, with its orbitals, has less symmetry than the structure, and so adds to any difference between polarisations. Domains, or warmth, would average that part out.", "The lowest plasmon is taken as the first energy at which ε₁ rises through zero with an ε₂ under 2, or under 5 if that zero is sharp. The strongest peak of energy loss can lie far higher. Over 8 eV ε₁ often grazes zero, so the plasmon can be many eV wide, and another zero could have counted. Its energy hasn't been tested against measurement.", "The remaining notes are on the crystal's structure and ground state.", "r²SCAN puts the magnetic metals Cr, Fe and Co too low in energy beside many of their compounds, so one that has been made can seem unstable, most of all where that element is among its competing phases.", "r²SCAN can give a metal moments that are too large, or that the real one lacks, and can choose the wrong order."], "caution": "The crystal's structure or ground state is in some doubt; see the notes after the results.", "values": {"unscreened_plasma_energy_of_free_electrons_eV": 3.23, "polarisation_of_plasmon_and_onset": "in the direction in which the crystal conducts best", "lowest_plasmon_eV": 17.28, "interband_onset_eV": null, "reflectance_percent": {"450 nm": 59, "550 nm": 55, "633 nm": 51, "650 nm": 52}, "permittivity_at_633_nm": {"ε1": 8.6, "ε2": 21}, "dip_in_reflectance": {"wavelength_nm": 630, "reflectance_percent": 51}, "interband_ε2": {"0.5 eV": 60, "0.75 eV": 40, "1 eV": 31, "1.25 eV": 31, "1.5 eV": 30, "2 eV": 21, "3 eV": 21, "5 eV": 8.3}, "colour_CIELAB": {"L*": 79, "a*": -1, "b*": -4, "C*": 4}, "sunlight_absorbed_by_an_opaque_piece_percent": 42, "daylight_through_a_10_nm_film_percent": 17, "width_of_hyperbolic_range_eV": null, "absorption_of_a_small_sphere_in_water_um2_per_um3": {"400 to 700 nm": 10, "700 to 1350 nm": 4.1}, "mean_interband_ε2_from_800_to_2500_nm": 37}, "structure": {"cell": {"a": 5.794}, "sites": [["Fe", "8c", 0.25, 0.25, 0.25], ["V", "4a", 0, 0, 0], ["Ga", "4b", 0.5, 0.5, 0.5]], "relaxed_in": "r²SCAN", "starting_structure": "a calculated one from the Materials Project"}, "ground_state": {"method": "r²SCAN", "program": "dft", "energy_above_hull_meV_per_atom": 18, "magnetic_order": "antiferromagnetic"}, "notes_on_the_results": {"notes": ["The free electrons' plasma energy is 3.23 eV (3.7 along a, 3.7 along b and 1.8 along c). The plasmon is given for light polarised in the direction in which the crystal conducts best. That polarisation's ε₁ first rises through zero at 1.01 eV, but with an ε₂ of 33 that is too damped to count as a plasmon. The lowest zero that is sharp, or has little loss, is the plasmon at 17.28 eV.", "Up to 8 eV, the mean ε₂ of the transitions between bands has a local peak of 27 at 2.6 eV. For light polarised in the direction in which the crystal conducts best, the ε₂ of the transitions between bands is already over 1 at 0.3 eV, the lowest energy that is looked at, so no onset is given. A clear window, in which it stays under 1 just above the plasmon, is looked for only where the plasmon lies under 5 eV.", "At 633 nm, depending on the polarisation, the reflectance runs from 49 to 52%, a contrast of 3 points.", "The absorption of a small sphere of it in water has no strong, clear peak between 0.5 and 5 eV, but rises to 64 μm² per μm³ by 5 eV. The sphere's plasmon needs ε₁ near −3.5 and a small ε₂.", "From 0.3 eV, the lowest energy that is looked at, to 1.00 eV, ε₁ is negative for one polarisation and positive for another, and that is the widest of several such stretches. But to count as hyperbolic it has to be larger in size than ε₂ in both, and no such range is 0.05 eV wide. Within that stretch it comes nearest at 0.38 eV, where ε is −48 + 104i along a and 22 + 47i along c.", "The order of its spins splits polarisations that the structure makes alike, so its contrast between polarisations and any hyperbolic range may owe something to that order, and aren't given as values.", "The remaining notes are on the crystal's structure and ground state.", "In its magnetic order, a distortion strains the crystal by up to 0.8%, which is averaged out in the structure that is given."]}, "run_times": {"this_property": ["r²SCAN single point with independent-particle optics (8 atoms, 864 k-points, 62 empty bands, spin-polarised): 17 min on 4 vCPUs (AMD EPYC)."]}}